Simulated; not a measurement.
{"material": "amorphous W₅₉Mo₃₁B₁₀", "nominal_atomic_percent": {"B": 10.0, "Mo": 31.0, "W": 59.0}, "how_its_cells_were_made": "The learned potential PET-MAD-S 1.6 cooled 6 melts of about 100 atoms (starting temperature 4500 K) at 120 K/ps, with its pressure corrected to DFT's, to 45% of their starting temperature, and then to 300 K in a few ps. VASP, in r²SCAN at one k-point, without spin, then relaxed each glass's atoms and volume at 0 K. So fast a quench leaves more disorder than a real glass has, and the composition may really crystallise or unmix.", "cell": "Number 4 of 6. One cell's values scatter about the glass's.", "atoms_in_the_cell": {"B": 10, "Mo": 31, "W": 59}, "structure": {"method": "A learned potential's quench, relaxed in r²SCAN by VASP.", "cubic_cell_side_angstrom": 11.524, "positions_angstrom": {"B": [[5.59, 6.74, 1.73], [9.38, 4.4, 0.11], [11.51, 4.02, 3.04], [9.03, 3.7, 8.47], [3.79, 3.59, 1.1], [5.81, 9.14, 10.8], [3.35, 2.13, 10.83], [8.02, 2.77, 5.19], [0.16, 8.27, 1.01], [7.42, 6.54, 9.48]], "Mo": [[11.03, 8.35, 10.18], [2.09, 8.53, 2.64], [5.65, 2.53, 5.19], [1.98, 11.13, 3.63], [3.3, 1.12, 5.8], [3.88, 6.64, 3.55], [5.23, 1.84, 0.92], [10.57, 3.36, 10.1], [11.28, 1.1, 8.37], [4.07, 10.83, 2.14], [0.61, 6.32, 2.47], [7.14, 3.06, 7.29], [1.55, 10.15, 0.52], [1.21, 1.31, 10.66], [4.96, 4.39, 3.05], [7.42, 11.29, 11.51], [1.86, 8.24, 7.68], [9.4, 9.51, 5.61], [11.5, 4.7, 5.0], [0.68, 5.92, 9.28], [2.2, 4.18, 2.68], [6.52, 0.01, 2.41], [5.15, 11.24, 4.7], [9.61, 5.99, 9.64], [1.53, 11.13, 6.65], [11.02, 5.93, 0.22], [4.23, 3.37, 7.58], [1.72, 6.75, 5.03], [8.2, 5.62, 7.53], [2.02, 5.34, 7.1], [9.43, 10.61, 9.57]], "W": [[4.52, 4.0, 10.31], [3.95, 10.17, 7.5], [0.04, 0.54, 2.02], [9.94, 9.97, 0.6], [6.5, 9.67, 6.28], [3.74, 8.88, 9.85], [8.38, 1.64, 9.26], [1.81, 4.18, 11.44], [4.2, 8.53, 0.97], [11.06, 9.57, 2.95], [8.04, 8.48, 10.59], [10.87, 0.22, 5.09], [0.59, 9.09, 5.22], [6.03, 5.24, 5.48], [9.54, 7.65, 1.71], [6.82, 8.74, 1.32], [8.62, 11.4, 7.28], [9.89, 2.48, 3.77], [3.1, 1.07, 8.62], [5.76, 0.77, 7.29], [5.68, 1.7, 9.86], [1.3, 2.59, 6.59], [3.92, 11.31, 10.92], [8.21, 9.42, 3.43], [9.48, 4.87, 2.44], [11.04, 9.84, 7.63], [9.02, 0.41, 2.36], [10.96, 4.37, 7.6], [10.83, 7.03, 6.83], [6.51, 10.63, 9.13], [3.41, 6.25, 9.25], [4.39, 7.21, 6.36], [6.15, 4.42, 0.89], [9.71, 2.33, 6.6], [10.12, 7.16, 4.28], [7.97, 6.16, 0.36], [2.43, 1.54, 1.36], [11.25, 3.08, 1.18], [1.79, 7.4, 11.2], [8.18, 2.53, 0.6], [1.11, 2.19, 3.98], [3.6, 5.88, 0.94], [7.27, 2.9, 3.08], [7.41, 4.22, 10.01], [10.18, 0.9, 11.21], [5.65, 8.48, 3.7], [1.43, 10.39, 9.39], [7.81, 0.59, 4.97], [7.33, 6.36, 3.16], [7.66, 7.43, 5.62], [3.19, 4.09, 5.14], [1.8, 3.42, 9.01], [5.59, 6.72, 10.81], [5.99, 8.13, 8.5], [5.67, 5.5, 8.14], [3.33, 9.29, 5.08], [4.03, 1.9, 3.32], [8.82, 4.84, 5.11], [8.64, 8.42, 8.08]]}}, "density": {"method": "The volume that VASP's r²SCAN gave after the learned potential's quench.", "known_error": "Against 31 measured amorphous metals it was 3% high on average, and its root-mean-square error in a change was 9%.", "g_per_cm3": 15.1}, "resistivity": {"method": "Calculated by the Kubo–Greenwood formula, in r²SCAN without spin, by our plane-wave PAW DFT code, at 500 eV on a shifted 3×3×3 mesh. The formula's delta function is broadened to a half-width of 0.1 eV at 1/e of its height. The conductivity is averaged over the axes. The structure is VASP's relaxed one, with no thermal motion, so the temperature enters only by the Fermi function. Spin–orbit coupling, localisation beyond the cell, and a real sample's impurities, voids and surfaces are left out.", "known_error": "It narrowly missed our bar on 93 measured amorphous metals with under 40% of Mn, Fe and Co. It was about 10% low on average, and the root-mean-square error of the logarithm was 26% (32% among films), against 53% for one constant. By a split made afterwards, the 71 that are based on transition metals give 21% against 28%, with 83% of clearly different pairs in the right order, where our bar is 85%. All ten that measure over 300 µΩ cm came out at 0.4 to 0.7 of that. Only one of the 93 held nitrogen, and none was a boride or phosphide of an early transition metal.", "cautions": ["Some of these results are doubtful; see the notes after them."], "at_300_k_microohm_cm": 142.0, "at_other_broadenings_microohm_cm": {"0.05 eV": 146.0, "0.2 eV": 133.0, "0.4 eV": 128.0}, "notes_on_the_results": {"cautions": ["In this cell, the program found no broadening at which the conductivity is level at 300 K.", "Among the checked alloys that were calculated at 100 to 200 µΩ cm, one constant did as well as this method (22%), so a small difference from another such alloy may not be real."]}}, "density_of_states": {"method": "Our sums over the same levels, in r²SCAN without spin, by our plane-wave PAW DFT code, each broadened by exp(−x²/s²) with s = 0.15 eV, and counting both spins.", "known_error": "It wasn't checked against measurements. A measured Sommerfeld coefficient is larger than the bare one, by the electrons' coupling to vibrations and spins.", "at_the_fermi_level_per_ev_and_atom": 0.65}, "run_times": ["r²SCAN ground state and Kubo–Greenwood sums in our DFT code (100 atoms): 273 s on 16 vCPUs (AMD EPYC)."]}